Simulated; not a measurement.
{"formula": "LiHF2", "space_group": "R-3m", "property": "elastic stiffness", "method": {"name": "r²SCAN, from the stresses under strains of about 1% with the atoms relaxed, at 0 K", "program": "dft", "known_error": "In our tests of r²SCAN on semiconductors and insulators without moments, the bulk modulus was typically 6% from the measured one (167 crystals), and the shear modulus 4%, mostly too high (57)."}, "notes": ["The constants are the independent ones, in Voigt's notation, with x along a and y in the plane of a and b.", "The first three moduli are a polycrystal's, as Hill's means of Reuss's and Voigt's bounds, and they give the sound speeds and the Debye temperature. The hydrostatic bulk modulus is a single crystal's, in the limit of zero pressure. The minimum conductivity is Cahill's estimate of what vibrations alone would carry in the same solid fully disordered, at high temperature, and isn't the crystal's.", "An elastically stable crystal can still have unstable vibrations.", "The remaining notes are on the crystal's structure and ground state.", "The gap of a halide in r²SCAN is typically 25 to 35% too narrow, by our tests."], "caution": "Some of these results are doubtful; see the notes after them.", "structure": {"cell": {"a": 2.959, "c": 13.106}, "sites": [["Li", "3a", 0, 0, 0], ["H", "3b", 0, 0, 0.5], ["F", "6c", 0, 0, 0.4134]], "relaxed_in": "r²SCAN", "starting_structure": "a calculated one from the Materials Project"}, "values": {"bulk_modulus_GPa": 55.5, "shear_modulus_GPa": 18.5, "young_modulus_GPa": 49.9, "poisson_ratio": 0.35, "elastically_stable": true, "elastic_constants_GPa": {"C11": 78.8, "C12": 22.9, "C13": 31.7, "C33": 227, "C44": 4.7, "C14": 0.3}, "density_g_per_cm3": 2.3, "hydrostatic_bulk_modulus_GPa": 49.2, "bulk_modulus_bounds_GPa": [49.2, 61.9], "shear_modulus_bounds_GPa": [9.6, 27.3], "universal_anisotropy_index": 9.5, "bulk_over_shear_modulus": 3.01, "young_moduli_along_x_y_z_GPa": [69.8, 69.8, 207], "linear_compressibilities_along_x_y_z_per_TPa": [9.27, 9.27, 1.82], "longitudinal_sound_speed_km_per_s": 5.9, "transverse_sound_speed_km_per_s": 2.83, "mean_sound_speed_km_per_s": 3.18, "debye_temperature_K": 468, "minimum_lattice_thermal_conductivity_W_per_m_K": 1.6}, "measured": ["Measured: density 2.22 g/cm³."], "ground_state": {"method": "r²SCAN", "program": "dft", "energy_above_hull_meV_per_atom": 0, "magnetic_order": "none"}, "notes_on_the_results": {"notes": ["The crystal is so anisotropic that its polycrystal's shear modulus, and what follows from that, is only a rough guide."]}, "run_times": {"this_property": ["r²SCAN relaxation in a fixed cell for the elastic constants, 5 runs (4 atoms, 675 k-points): from 6 s (1 step) to 10 s (4 steps) on 4 vCPUs (AMD EPYC), summing to 41 s."]}}